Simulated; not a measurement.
{"formula": "CsMnMo2O8", "space_group": "C2/m", "property": "relaxed structure and formation energy", "method": {"name": "r²SCAN+U (U = 1.7 eV on Mn and 2.7 eV on Mo)", "program": "dft", "known_error": "On oxides and halides with a U in our tests, it missed measured formation enthalpies by 0.03 eV per atom and volumes by 1% on average. Its competing phases and elements may have used any of our builds. Put on one zero, their energies agreed within 0.13 meV per atom in nine of ten, but about one magnetic run in fifty ended in another state."}, "notes": ["The hull is built from a list of measured and predicted phases of these elements, in the same method. Most of those were relaxed by a learned potential and then loosely by DFT, which in a few left the potential's cell as it was.", "The energies of the metals with a U, and of O₂, F₂ and Cl₂, each have a shift that is fitted to measured formation enthalpies.", "A label such as O1 counts that element's sites, in the structure's order.", "The formation energy is relative to bcc Cs, Mn's fitted energy, Mo's fitted energy and O₂'s fitted energy.", "Our list of phases has no other structure of this formula, so none was compared.", "Its gap is called direct or indirect in the zone of the magnetic cell, which is twice as large as the crystal's primitive cell and folds its bands.", "In our tests on oxides, the gap in r²SCAN with a U missed measured ones by 0.5 eV on average, and was about as often too wide as too narrow.", "r²SCAN+U can choose the wrong magnetic order, or give one to a crystal that really has none."], "caution": "Some of these results are doubtful; see the notes after them.", "structure": {"cell": {"a": 9.614, "b": 5.667, "c": 8.423, "beta": 91.5}, "sites": [["Cs", "2a", 0, 0, 0], ["Mn", "2c", 0, 0, 0.5], ["Mo", "4i", 0.3668, 0, 0.6887], ["O", "4i", 0.2198, 0, 0.5646], ["O", "4i", 0.3202, 0, 0.8853], ["O", "8j", 0.0297, 0.2387, 0.3423]], "relaxed_in": "r²SCAN+U (U = 1.7 eV on Mn and 2.7 eV on Mo)", "before_relaxation": {"source": "a calculated one from the Open Quantum Materials Database", "space_group": "C2/m", "cell": {"a": 9.552, "b": 5.677, "c": 8.104, "beta": 90.48}, "sites": [["Cs", "2a", 0, 0, 0], ["Mn", "2c", 0, 0, 0.5], ["Mo", "4i", 0.3636, 0, 0.6998], ["O", "4i", 0.2156, 0, 0.5695], ["O", "4i", 0.3155, 0, 0.9074], ["O", "8j", 0.0305, 0.2383, 0.3335]]}}, "values": {"formation_energy_eV_per_atom": -2.051, "energy_above_hull_meV_per_atom": 4, "band_gap_eV": 1.72, "gap_is_direct": true, "least_direct_gap_eV": 1.72, "density_g_per_cm3": 3.68, "volume_Å3_per_atom": 19.11, "magnetic_order": "antiferromagnetic", "kind_of_order_is_decided_in_this_method": true, "net_moment_μB_per_formula_unit": 0.0, "dimensions_of_bonding": 3, "is_polar": false, "nearest_neighbours_Å": {"Mo–O": 1.73, "Mn–O": 1.92, "Cs–O": 3.19}, "neighbours": {"Cs": "10 O (4 at 3.19, 2 at 3.25 and 4 at 3.44 Å)", "Mn": "6 O (4 at 1.92 and 2 at 2.17 Å) [MnO₆ octahedron, uneven bonds]", "Mo": "4 O (1 at 1.73, 1 at 1.74 and 2 at 1.81 Å) [MoO₄ tetrahedron]", "O1": "1 Mo at 1.74 Å and 1 Mn at 2.17 Å (Mo–O–Mn 158°)", "O2": "1 Mo at 1.73 Å and 3 Cs (1 at 3.25 and 2 at 3.44 Å)", "O3": "1 Mo at 1.81 Å, 1 Mn at 1.92 Å (Mo–O–Mn 140°) and 1 Cs at 3.19 Å"}, "shortest_distances_of_other_pairs_Å": {"Mn–Mo": 3.51}, "lowest_mixture_of_other_formulas": [{"formula": "Cs2Mo3O10", "space_group": "C2/c", "share_of_atoms": 0.625, "formation_energy_eV_per_atom": -2.094, "structure_is_from": "the Materials Project"}, {"formula": "MnMoO4", "space_group": "P2/c", "share_of_atoms": 0.25, "formation_energy_eV_per_atom": -2.067, "structure_is_from": "the Materials Project"}, {"formula": "MnO2", "space_group": "P4_2/mnm", "share_of_atoms": 0.125, "formation_energy_eV_per_atom": -1.836, "structure_is_from": "the Materials Project"}], "energy_above_that_mixture_meV_per_atom": 4}, "notes_on_the_results": {"notes": ["DFT reaches this structure both by itself and after a learned potential has taken the relaxation's first steps. No distortion of lower symmetry was looked for, except any that an order of spins or orbitals brings, so the crystal may be unstable against one.", "Through its 6 O, Mn shares corners with 6 Mo. Through its 4 O, Mo shares corners with 3 Mn. That count leaves out Cs.", "The MnMoO₄ in the mixture lies 17 meV per atom below a measured form, which is in space group C2/m (COD 1527061).", "Occupations of the d shells' natural orbitals, out of 1 for each spin, with U = 1.7 eV on Mn and 2.7 eV on Mo: Mn, majority 0.99 × 3, 0.97, 0.42 and minority 0.24, 0.14, 0.09, 0.06 × 2; Mo, majority 0.42, 0.41, 0.40, 0.39, 0.37 and minority 0.41, 0.40 × 2, 0.39, 0.37.", "The electrons with a U may settle in several states, and this is the lowest that a search found in this cell."]}, "run_times": {"relaxation_and_ground_state": ["The learned potential PET-OMat, first guess at the structure, which DFT may not use (12 atoms): 12 s on 4 vCPUs (AMD EPYC).", "r²SCAN+U single point, 10 runs (spin-polarised): from 17 s (12 atoms, 48 k-points) to 38 s (24 atoms, 12 k-points, light settings) on 4 vCPUs (Intel Xeon), summing to 3.7 min.", "r²SCAN+U single point, 7 runs (spin-polarised): from 13 s (24 atoms, 25 k-points, light settings) to 16 s (24 atoms, 24 k-points, light settings) on 16 vCPUs, summing to 1.7 min.", "r²SCAN+U search for the lowest filling of the orbitals, 3 runs (spin-polarised, light settings): from 36 s (24 atoms, 8 k-points) to 2.2 min (12 atoms, 18 k-points) on 4 vCPUs (Intel Xeon), summing to 5.0 min.", "r²SCAN+U relaxation, 2 runs (12 atoms, spin-polarised): 8 s (36 k-points, 6 steps) and 19 s (48 k-points, 9 steps) on 16 vCPUs.", "r²SCAN+U single point with band energies, 2 runs (24 atoms, 90 k-points, spin-polarised): 29 s (bands at 7 k-points) and 51 s (bands at 69 k-points) on 16 vCPUs (Intel Xeon).", "Together these used 92 vCPU-minutes."]}}